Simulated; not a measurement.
{"formula": "Nb2VS6", "space_group": "C2/m", "property": "relaxed structure and formation energy", "method": {"name": "r²SCAN+rVV10", "program": "dft", "known_error": "On layered crystals in our tests, it missed measured formation enthalpies by 0.08 eV per atom and volumes by 1.9% on average. Its competing phases and elements may have used any of our builds. Put on one zero, their energies agreed within 0.13 meV per atom in nine of ten, but about one magnetic run in fifty ended in another state."}, "notes": ["A learned potential took the relaxation's first steps, and DFT finished it. No distortion of lower symmetry was looked for, except any that an order of spins or orbitals brings, so the crystal may be unstable against one.", "The hull is built from a list of measured and predicted phases of these elements, in the same method. Most of those were relaxed by a learned potential and then loosely by DFT, which in a few left the potential's cell as it was.", "In our tests the cohesive energies of 22 transition metals missed by 0.4 eV per atom on average, and a compound carries its elements' errors in proportion.", "The states at the Fermi level are averaged over about 0.1 eV.", "A label such as S1 counts that element's sites, in the structure's order.", "The formation energy is relative to bcc Nb, bcc V and orthorhombic S₈.", "Our list of phases has no other structure of this formula, so none was compared.", "Without a U, r²SCAN+rVV10 can turn an insulating sulfide or selenide with moments into a metal, as r²SCAN did GaV₄S₈ in our tests, though most such metals had no gap in HSE06 either.", "r²SCAN+rVV10 can give a metal moments that are too large, or that the real one lacks, and can choose the wrong order."], "caution": "Some of these results are doubtful; see the notes after them.", "values": {"formation_energy_eV_per_atom": -1.15, "energy_above_hull_meV_per_atom": 52, "cohesive_energy_eV_per_atom": 5.25, "band_gap_eV": 0.0, "states_at_fermi_level_per_eV_per_atom": 0.37, "unenhanced_sommerfeld_coefficient_mJ_per_K2_per_mol_of_atoms": 0.88, "density_g_per_cm3": 3.98, "volume_Å3_per_atom": 19.89, "magnetic_order": "antiferromagnetic", "kind_of_order_is_decided_in_this_method": true, "net_moment_μB_per_formula_unit": 0.0, "dimensions_of_bonding": 2, "is_polar": false, "nearest_neighbours_Å": {"Nb–S": 2.33, "V–S": 2.42}, "neighbours": {"Nb": "6 S at 2.33 to 2.63 Å and 2 V at 3.21 Å [NbS₆ octahedron, uneven bonds, angles 84 to 98°]", "V": "6 S (2 at 2.42 and 4 at 2.44 Å) and 4 Nb at 3.21 Å [VS₆ octahedron, angles 85 to 95°]", "S1": "1 V at 2.42 Å and 2 Nb at 2.45 Å", "S2": "3 Nb (2 at 2.47 and 1 at 2.63 Å)", "S3": "1 Nb at 2.33 Å and 2 V at 2.44 Å"}, "shortest_distances_of_other_pairs_Å": {"Nb–Nb": 3.39, "V–V": 3.39}, "lowest_mixture_of_other_formulas": [{"formula": "NbVS5", "space_group": "P2_1/m", "share_of_atoms": 0.518, "formation_energy_eV_per_atom": -1.025, "structure_is_by_analogy": true}, {"formula": "Nb4VS8", "space_group": "P6_3/mmc", "share_of_atoms": 0.481, "formation_energy_eV_per_atom": -1.393, "structure_is_from": "the Materials Project"}], "energy_above_that_mixture_meV_per_atom": 52}, "structure": {"cell": {"a": 15.569, "b": 3.387, "c": 7.136, "beta": 107.96}, "sites": [["Nb", "4i", 0.348, 0, 0.6816], ["V", "2a", 0, 0, 0], ["S", "4i", 0.1629, 0, 0.0793], ["S", "4i", 0.1706, 0, 0.5792], ["S", "4i", 0.505, 0, 0.7571]], "relaxed_in": "r²SCAN+rVV10", "before_relaxation": {"source": "a calculated one from the Alexandria database", "space_group": "C2/m", "cell": {"a": 16.512, "b": 3.343, "c": 7.633, "beta": 113.83}, "sites": [["Nb", "4i", 0.341, 0, 0.6771], ["V", "2a", 0, 0, 0], ["S", "4i", 0.1569, 0, 0.0833], ["S", "4i", 0.1729, 0, 0.5739], ["S", "4i", 0.4993, 0, 0.7721]]}}, "notes_on_the_results": {"notes": ["Through its 6 S, Nb shares edges with 4 Nb and 2 V. Through its 6 S, V shares edges with 4 Nb and 2 V.", "The strongest bonds, judged by their lengths, form layers, and the shortest contact between those is S–S at 3.61 Å.", "In its magnetic order, a distortion shifts atoms by up to 0.02 Å, which is averaged out in the structure that is given."]}, "run_times": {"relaxation_and_ground_state": ["The learned potential PET-OMat, first guess at the structure, which DFT may not use (9 atoms): 14 s on 4 vCPUs (Intel Xeon).", "r²SCAN+rVV10 single point (9 atoms, 60 k-points, spin-polarised): 15 s on 4 vCPUs (AMD EPYC).", "r²SCAN+rVV10 single point, 22 runs (light settings): from 7 s (9 atoms, 288 k-points) to 56 s (36 atoms, 72 k-points, spin-polarised) on 16 vCPUs (AMD EPYC), summing to 7.5 min.", "r²SCAN+rVV10 relaxation, 5 runs (spin-polarised): from 14 s (9 atoms, 525 k-points, 5 steps) to 91 s (18 atoms, 294 k-points, 6 steps) on 16 vCPUs (AMD EPYC), summing to 3.4 min.", "r²SCAN+rVV10 single point with band energies (18 atoms, 294 k-points, bands at 373 k-points, spin-polarised): 47 s on 16 vCPUs (AMD EPYC).", "Together these used 3.1 vCPU-hours."]}}